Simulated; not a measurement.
{"series": "SiI2OCH(CH3)2*, on the clean faces of conductors", "what_changes": "the face", "about": "These values are gathered from the members' own records, and the series may have further members that aren't given here. A pair of members is compared in the methods that have both. The methods disagree on it if two put it in opposite orders, each by more than any stated margin, and it's otherwise too close to tell if one is within that margin. Signs are counted likewise. A percentage is null where the mean size is within the margin. Agreement between methods doesn't show that they're right.", "quantities": [{"quantity": "the energy of 3 CH4(g) + H2O(g) + SiH4(g) + 2 HI(g) → SiI2OCH(CH3)2* + 6.5 H2(g), in eV", "methods_and_checks": ["Plane-wave PAW DFT. rev-vdW-DF2 made the structures and vibrations, from starts that learned potentials proposed, and r²SCAN+rVV10, optB88-vdW and RPBE are single points on those structures. optB88-vdW is close kin to rev-vdW-DF2, so their agreement shows little, and RPBE has no dispersion, so it binds large fragments too weakly. A star marks what is adsorbed. Each fragment is alone in its cell on a clean face, where a film that grows is crowded and rough. Energies are electronic, with no zero-point energy unless they say so. Against 9 binding energies of H, O and small molecules on Ru, Rh and Ir, derived from measurements, the mean absolute error was 0.33 eV (29% of the mean size) in rev-vdW-DF2, 0.49 (43%) in r²SCAN+rVV10, 0.33 (29%) in optB88-vdW and 0.29 (25%) in RPBE. In rev-vdW-DF2, all of them were too strong. RPBE's error is mostly that of NH₃ and two alkanes, which it binds too weakly or not at all. In rev-vdW-DF2, 7 differences between them of over 0.2 eV (0.61 on average) were 25% off, and 100% had the right sign. So rev-vdW-DF2 missed our pass mark (0.2 eV and 25%, with differences under 50% off and 85% right in sign). Trends between faces are barely tested. No measured case had a halogen, a precursor or a large ligand, or was on Mo or a compound."], "members": [{"member": "C49-TiSi₂(021)", "rev-vdW-DF2": -1.39, "r²SCAN+rVV10": -1.3, "optB88-vdW": -1.61, "RPBE": 0.7}, {"member": "C54-TiSi₂(111)", "rev-vdW-DF2": -1.6, "r²SCAN+rVV10": -1.37, "optB88-vdW": -1.75, "RPBE": 0.65}, {"member": "C54-TiSi₂(131)", "note": "In DFT 2 of its 5 starts didn't stay whole, and the lowest of those became SiIOCH(CH3)2* + I*, so this minimum may be a high and short-lived one, whose energy is no guide to how strongly the face binds it.", "rev-vdW-DF2": -2.9, "r²SCAN+rVV10": -2.7, "optB88-vdW": -3.07, "RPBE": -0.43}, {"member": "Ti₅Si₃(0001)", "note": "It has no spin in r²SCAN+rVV10, which would make the slab a stronger magnet. Its energy includes rev-vdW-DF2's change with spin less the clean slab's, of -0.01 eV. It had the program's warning on its electronic state: unconfirmed state. In DFT 2 of its 5 starts didn't stay whole, and the lowest of those became SiOCH(CH3)2* + 2 I*, so this minimum may be a high and short-lived one, whose energy is no guide to how strongly the face binds it.", "rev-vdW-DF2": -3.57, "r²SCAN+rVV10": -3.51, "optB88-vdW": -3.67, "RPBE": -0.99}], "agreement": {"margin": 0.05, "all methods but RPBE": {"on_each_member's_sign": {"agree": 4, "disagree": 0}, "on_each_pair's_order": {"agree": 6, "disagree": 0}}, "all methods": {"on_each_member's_sign": {"agree": 2, "disagree": 2}, "on_each_pair's_order": {"agree": 5, "disagree": 0, "too_close_to_tell": 1}}, "r²SCAN+rVV10 against rev-vdW-DF2": {"on_each_member's_sign": {"agree": 4, "disagree": 0}, "on_each_pair's_order": {"agree": 6, "disagree": 0}, "mean_difference": 0.145, "mean_absolute_difference_as_percent_of_the_mean_size": 6.1, "mean_absolute_difference_in_changes_between_members_as_percent_of_their_mean_size": 7.9}, "optB88-vdW against rev-vdW-DF2": {"on_each_member's_sign": {"agree": 4, "disagree": 0}, "on_each_pair's_order": {"agree": 6, "disagree": 0}, "mean_difference": -0.16, "mean_absolute_difference_as_percent_of_the_mean_size": 6.8, "mean_absolute_difference_in_changes_between_members_as_percent_of_their_mean_size": 4.8}, "RPBE against rev-vdW-DF2": {"on_each_member's_sign": {"agree": 2, "disagree": 2}, "on_each_pair's_order": {"agree": 5, "disagree": 0, "too_close_to_tell": 1}, "mean_difference": 2.35, "mean_absolute_difference_as_percent_of_the_mean_size": 99.3, "mean_absolute_difference_in_changes_between_members_as_percent_of_their_mean_size": 21.6}}}]}